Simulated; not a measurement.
{"formula": "Na2PdH6", "space_group": "Fm-3m", "property": "effective masses", "method": {"name": "r²SCAN without spin–orbit coupling or phonons, as the bare bands' conductivity masses, averaged over each edge's carriers at 300 K", "program": "The DFT code and BoltzTraP2 26.3.1", "known_error": "In our tests against HSE06 with spin–orbit coupling, r²SCAN's mean masses were 8% off for the electrons of 12 semiconductors and 13% off for the holes of nine, which were mostly too light."}, "notes": ["The distance to the next band is the least at one k-point, among the states within 0.1 eV of the edge.", "Coordinates of k are in the reciprocal axes of the conventional cell.", "The remaining notes are on the crystal's structure and ground state.", "The gap in r²SCAN is typically 20 to 30% too narrow, by our tests."], "values": {"electron_mass_mₑ": 0.44, "electron_density_of_states_mass_mₑ": 0.92, "effective_density_of_conduction_states_at_300_K_per_cm3": 2.2e+19, "conduction_bottom_at": "X", "distance_to_the_next_conduction_band_eV": 3.6, "hole_mass_mₑ": 1.1, "hole_density_of_states_mass_mₑ": 8.7, "effective_density_of_valence_states_at_300_K_per_cm3": 6.5e+20, "valence_top_at": "near k = (0.4, 0.4, 0.05)", "distance_to_the_next_valence_band_eV": 0.0}, "structure": {"cell": {"a": 7.268}, "sites": [["Na", "8c", 0.25, 0.25, 0.25], ["Pd", "4a", 0, 0, 0], ["H", "24e", 0.2233, 0, 0]], "relaxed_in": "r²SCAN", "starting_structure": "a calculated one from the Alexandria database"}, "ground_state": {"method": "r²SCAN", "program": "dft", "energy_above_hull_meV_per_atom": 0, "magnetic_order": "none"}, "run_times": {"this_property": ["r²SCAN single point with band energies, 5 runs (9 atoms, 5×5×5 k-mesh): from 3 s (bands at 1 k-point) to 6 s (bands at 250 k-points) on 4 vCPUs, summing to 23 s.", "r²SCAN single point with band energies, 2 runs (9 atoms, 5×5×5 k-mesh, bands at 320 k-points): 4 to 5 s each on 16 vCPUs.", "BoltzTraP2, band interpolation and Boltzmann transport (9 atoms, 4 bands, 522 irreducible k-points): 30 s on 4 vCPUs (AMD EPYC).", "Together these used 5.9 vCPU-minutes."]}}